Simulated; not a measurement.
{"formula": "FeO", "space_group": "C2/m", "property": "the gap and the moments in a hybrid functional", "method": {"name": "a hybrid functional, starting from the crystal as relaxed in r²SCAN+U (U = 2.5 eV on Fe)", "program": "dft", "settings": {"hybrid": "B3LYP"}, "run_in": "B3LYP", "as_run": ["The DFT code calculated the crystal as relaxed in r²SCAN+U, with no atom moved and in its magnetic order, in B3LYP, which has 20% exact exchange at every range, with parameters fitted to molecules."], "in_general": "Bands and any moments are made self-consistent in the hybrid from the ground state's magnetic order, with atoms held and without spin–orbit coupling. The less a crystal screens, the more exact exchange it needs. In our tests against 125 nonmagnetic solids' measured gaps, HSE06 was mostly nearer where PBE0 gave under 5 eV, which averaged 0.5 too wide. PBE0 was nearer above. Beyond 6.5 eV both fell short. The DFT code gives the levels and the moments, and our own scripts find the band edges among them.", "caveats": ["Real wüstite lacks some of its Fe. This is ideal FeO, starting from the slightly rhombohedral cell that was measured at 10 K."]}, "notes": ["The DFT code calculated the crystal as relaxed in r²SCAN+U, with no atom moved and in its magnetic order, in B3LYP, which has 20% exact exchange at every range, with parameters fitted to molecules."], "structure": {"cell": {"a": 5.113, "b": 3.202, "c": 3.185, "beta": 127.23}, "sites": [["Fe", "2a", 0, 0, 0], ["O", "2d", 0, 0.5, 0.5]], "relaxed_in": "r²SCAN+U (U = 2.5 eV on Fe)", "starting_structure": "a measured one from the Crystallography Open Database"}, "values": {"band_gap_by_B3LYP_in_eV": 2.76}, "notes_on_the_results": {"notes": ["Band gap (B3LYP): 2.76 eV, indirect. The least direct gap is 2.98 eV. That is in the zone of the magnetic cell, which is twice as large as the crystal's primitive cell and folds its bands. r²SCAN+U's own gap is 1.77 eV, and its least direct gap is 2.14 eV.", "Moments in B3LYP: Fe 3.34 (3.37 before) μB, with a net moment of 0.00 μB per formula unit."]}, "run_times": {"this_calculation": ["B3LYP single point with band energies (4 atoms, 196 k-points, bands at 3 k-points, spin-polarised): 4.8 min on 16 vCPUs (AMD EPYC)."]}}